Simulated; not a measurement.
{"formula": "Ba6SbTe2Br3", "space_group": "C2/m", "property": "relaxed structure and formation energy", "method": {"name": "r²SCAN+rVV10", "program": "dft"}, "notes": ["A learned potential took the relaxation's first steps, and DFT finished it. No distortion of lower symmetry was looked for, except any that an order of spins or orbitals brings, so the crystal may be unstable against one.", "The values with spin–orbit coupling rest on a further run, with no atom moved. All the others leave it out.", "The hull is built from a list of measured and predicted phases of these elements, in the same method. Most of those were relaxed by a learned potential and then loosely by DFT, which in a few left the potential's cell as it was.", "The states at the Fermi level are averaged over about 0.1 eV.", "A label such as Ba1 counts that element's sites, in the structure's order.", "Our list of phases has no other structure of this formula, so none was compared."], "structure": {"cell": {"a": 8.497, "b": 14.702, "c": 8.122, "beta": 110.34}, "sites": [["Ba", "4i", 0.2457, 0, 0.7519], ["Ba", "8j", 0.2465, 0.1642, 0.2469], ["Sb", "2a", 0, 0, 0], ["Te", "4g", 0, 0.3336, 0], ["Br", "2d", 0, 0.5, 0.5], ["Br", "4h", 0, 0.1679, 0.5]], "relaxed_in": "r²SCAN+rVV10", "before_relaxation": {"source": "a calculated one from the Alexandria database", "space_group": "C2/m", "cell": {"a": 8.584, "b": 14.851, "c": 8.317, "beta": 110.1}, "sites": [["Ba", "4i", 0.2468, 0, 0.7568], ["Ba", "8j", 0.2448, 0.1641, 0.2422], ["Sb", "2a", 0, 0, 0], ["Te", "4g", 0, 0.3336, 0], ["Br", "2d", 0, 0.5, 0.5], ["Br", "4h", 0, 0.1676, 0.5]]}}, "values": {"formation_energy_eV_per_atom": -1.947, "energy_above_hull_meV_per_atom": 10, "cohesive_energy_eV_per_atom": 4.08, "band_gap_eV": 0.0, "states_at_fermi_level_per_eV_per_atom": 0.36, "unenhanced_sommerfeld_coefficient_mJ_per_K2_per_mol_of_atoms": 0.86, "density_g_per_cm3": 5.03, "volume_Å3_per_atom": 39.64, "magnetic_order": "none", "formation_energy_with_spin_orbit_eV_per_atom": -1.944, "band_gap_with_spin_orbit_eV": 0.0, "states_at_fermi_level_with_spin_orbit_per_eV_per_atom": 0.36, "dimensions_of_bonding": 3, "is_polar": false, "nearest_neighbours_Å": {"Ba–Sb": 3.36, "Ba–Br": 3.41, "Ba–Te": 3.42}, "neighbours": {"Ba1": "1 Sb at 3.37 Å, 3 Br (2 at 3.42 and 1 at 3.45 Å) and 2 Te at 3.42 Å", "Ba2": "1 Sb at 3.36 Å, 3 Br (2 at 3.41 and 1 at 3.45 Å) and 2 Te at 3.42 Å", "Sb": "6 Ba (4 at 3.36 and 2 at 3.37 Å) [octahedron]", "Te": "6 Ba at 3.42 Å", "Br1": "6 Ba (4 at 3.41 and 2 at 3.45 Å)", "Br2": "6 Ba (2 at 3.41, 2 at 3.42 and 2 at 3.45 Å)"}, "lowest_mixture_of_other_formulas": [{"formula": "Ba6Te5Br", "space_group": "C2/m", "share_of_atoms": 0.4, "formation_energy_eV_per_atom": -2.095, "structure_is_from": "Alexandria"}, {"formula": "BaBr2", "space_group": "Pnma", "share_of_atoms": 0.283, "formation_energy_eV_per_atom": -2.556, "structure_is_from": "the Materials Project"}, {"formula": "Ba5Sb3Br", "space_group": "P6_3/mcm", "share_of_atoms": 0.25, "formation_energy_eV_per_atom": -1.577, "structure_is_by_analogy": true}, {"formula": "Ba", "share_of_atoms": 0.067}], "energy_above_that_mixture_meV_per_atom": 10}, "notes_on_the_results": {"notes": ["Through its 2 Te and 3 Br, each Ba shares edges with 8 Ba, and corners with 9 Ba (Ba–Te/Br–Ba 86 to 180°). That count leaves out Sb.", "The formation energy is relative to bcc Ba, rhombohedral Sb, trigonal Te and solid Br₂.", "No moments survive from a start with parallel spins."], "on_the_method": {"known_error": "On compounds with a large volume per atom in our tests, it missed measured formation enthalpies by 0.06 eV per atom and volumes by 1.7% on average. Its competing phases and elements may have used any of our builds. Put on one zero, their energies agreed within 0.13 meV per atom in nine of ten, but about one magnetic run in fifty ended in another state."}}, "run_times": {"relaxation_and_ground_state": ["The learned potential PET-MAD, first guess at the structure, which DFT may not use (12 atoms): 14 s on 4 vCPUs (AMD EPYC).", "r²SCAN+rVV10 single point (12 atoms, 3×3×3 k-mesh, spin-polarised): 34 s on 4 vCPUs (Intel Xeon).", "r²SCAN+rVV10 single point, 2 runs (12 atoms, 80 k-points, light settings): 7 s and 13 s (spin-polarised) on 16 vCPUs (Intel Xeon).", "r²SCAN+rVV10 relaxation, 2 runs (12 atoms): 15 s (100 k-points, 6 steps) and 15 s (192 k-points, 2 steps) on 16 vCPUs (AMD EPYC).", "r²SCAN+rVV10 single point with band energies (12 atoms, 5×5×5 k-mesh, bands at 150 k-points): 14 s on 16 vCPUs (AMD EPYC).", "r²SCAN+rVV10 single point with density of states (12 atoms, 36 k-points, 288-point k-mesh for the density of states): 28 s on 16 vCPUs (Intel Xeon).", "r²SCAN+rVV10+SOC single point with density of states (12 atoms, 36 k-points, 288-point k-mesh for the density of states): 74 s on 16 vCPUs (Intel Xeon).", "Together these used 47 vCPU-minutes."]}}